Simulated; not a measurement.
{"material": "amorphous SiO₂/largely crystalline HfO₂ with an oxide layer of 75% Ti and 25% Be", "family": "dipole layers between amorphous silica and largely crystalline hafnia", "design": {"dopant": "Ti", "codopant": "Be", "share": 25}, "added_cations_1e14_per_cm2": {"Be": 1.81, "Ti": 5.44}, "method": "Learned potentials made this structure. NEP89 quenched the two films, and PET-MAD relaxed them, and then, with every mass set to 25 u, melted the middle of the stack at 5000 K, held it at 3200 K for 4.5 ps, cooled it to 1400 K in 9 ps and then to 100 K, and relaxed it. r²SCAN at 500 eV (PAW, Γ point, dipole correction) then relaxed it for up to 12 steps, towards 0.12 eV/Å. Atoms tagged 0 stayed where the potentials put them, and those tagged 2 moved as one body. The undoped stacks' and crystalline oxides' values were calculated beforehand in the DFT code, with the same PAW files. A threshold shift is the vacuum step of a blank, which is the same stack with a layer of HfO₂, less this stack's.", "check_against_measurements": "This method missed its check: for six elements, differences between mean shifts were 0.32 V off, where 0.25 was allowed and predicting no change gives 0.44. That supports a large change's direction, and not its size. The other quantities are unchecked. No measured shift was compared for Be. Measured with Ti alone, in other stacks: about +0.25 V for 1 nm of its oxide (Maeng et al., Applied Physics Letters 96, 082905, 2010).", "limits": "There is no silicon channel, gate metal or fixed charge, and the layer was put at the interface by hand. The potentials have no explicit long-range electrostatics. PET-MAD's energies favour large dipoles more than r²SCAN's do, so it probably exaggerates differences between layers. The slab's free faces can set its gap. The melt's height is fixed by an assumed volume for each oxide, which the added thickness mostly repeats.", "note": "This is one small glass. Its step scatters from glass to glass by 0.6 to 1.2 V, depending on the layer, so only the mean of many is a prediction. A state's shares are as the DFT code divides it among the atoms, and another division would give other shares.", "zero_of_the_shifts": "The blank only adds HfO₂ to HfO₂, which should shift nothing, yet its vacuum step lies 0.26 ± 0.05 V from that of the stack with no layer, for an unknown cause. So the zero of these shifts is unsure by about that much, and those from the blank were mostly more negative than the measured ones. This layer's mean shift is negative from the blank and positive from the stack with no layer, so the calculation doesn't show which way it moves a threshold.", "threshold_shift_of_all_cells_V": {"mean": -0.066, "standard_error": 0.066, "cells": 126, "mean_from_the_stack_with_no_layer": 0.199}, "r2SCAN": {"vacuum_step_hafnia_less_silica_eV": -0.685, "slab_gap_eV": 2.844, "highest_filled_state_shares": {"Si": 0.0, "O": 0.94, "Hf": 0.04, "Be": 0.01, "Ti": 0.01}, "lowest_empty_state_shares": {"Si": 0.02, "O": 0.2, "Hf": 0.01, "Be": 0.0, "Ti": 0.77}, "threshold_shift_V": -1.181, "largest_force_left_eV_per_angstrom": 0.21, "dopants": {"Be": {"effective_coordination_number": 3.44, "oxygen_bond_angstrom": 1.593, "share_of_its_oxygens_on_Si": 0.0, "share_of_its_oxygens_on_Hf": 0.83}, "Ti": {"effective_coordination_number": 4.44, "oxygen_bond_angstrom": 1.875, "share_of_its_oxygens_on_Si": 0.46, "share_of_its_oxygens_on_Hf": 0.62}}, "Si_O_Si_bridges": 40, "oxygens_on_one_Si": 16, "O_O_bonds": 0}, "structure_from_the_learned_potentials": {"cell_angstrom": [10.5, 10.5, 29.0], "elements": "Si O O O O Si O Si O O O O O O O O Si O O O O Si Si O Si Si Si Si O O O O O O O O O Si O O O Si Si O O O Si O Si Si Si Si O O Si O O O O O O O Si Si O O Si Si O Si O O O O O O O Hf O O O O O O Hf Hf Hf Hf Hf Hf Hf O O Hf Hf Hf Hf Hf Hf Hf Hf Hf Hf O O O O O Hf O O O Hf O O Hf O O O O O O O O O O O O O Hf O O Hf O O O O O Hf O O O O O O O O O O Be O Ti O Ti Be Ti O Ti Ti Ti O O O O O O", "tags": "0000011001100101111111111000100010000001101111100111010010010100111111102211121211121211122221211111122122122111212211122212221222112222111221121111111111111111111111", "positions_angstrom": [[9.438, 1.567, 7.569], [3.667, 6.087, 7.728], [10.252, 8.343, 5.948], [7.912, 2.169, 7.722], [0.241, 3.894, 8.85], [9.341, 7.754, 12.551], [5.524, 9.036, 11.659], [0.986, 3.529, 7.476], [6.335, 0.138, 7.483], [7.191, 2.97, 11.648], [3.995, 1.54, 15.021], [3.45, 8.221, 9.251], [4.907, 9.695, 5.591], [1.252, 2.129, 11.045], [9.073, 8.654, 8.447], [1.281, 4.159, 12.791], [0.822, 2.647, 12.537], [5.189, 1.282, 11.724], [0.942, 5.769, 10.689], [0.344, 8.816, 15.119], [2.434, 7.394, 13.795], [4.625, 5.369, 11.15], [5.97, 10.472, 12.274], [10.387, 6.691, 13.082], [10.243, 5.038, 9.896], [6.342, 1.71, 7.838], [2.511, 9.424, 8.661], [1.383, 8.343, 6.152], [7.33, 7.582, 10.015], [2.467, 2.821, 7.599], [5.47, 8.047, 7.532], [5.261, 2.635, 7.022], [5.684, 10.302, 13.845], [9.355, 0.16, 6.788], [1.267, 4.969, 6.802], [10.402, 2.577, 6.713], [9.43, 6.233, 9.188], [3.481, 10.419, 6.003], [10.253, 1.352, 8.963], [1.702, 10.283, 9.791], [5.08, 6.382, 9.87], [2.72, 5.62, 6.482], [5.334, 0.55, 15.205], [9.149, 4.478, 10.941], [6.02, 1.951, 9.402], [8.651, 0.955, 16.852], [2.383, 1.087, 14.875], [7.583, 8.795, 6.203], [6.082, 9.27, 6.668], [5.831, 2.531, 10.887], [1.877, 8.549, 14.843], [8.896, 7.645, 9.647], [2.229, 6.995, 5.718], [10.086, 0.305, 11.489], [9.071, 9.065, 6.859], [2.196, 9.582, 5.433], [1.558, 1.716, 13.636], [1.453, 8.596, 7.758], [3.56, 4.339, 5.815], [7.768, 7.287, 12.836], [3.37, 10.364, 7.643], [9.632, 8.105, 11.001], [4.518, 7.212, 8.54], [3.714, 2.834, 6.502], [7.551, 0.188, 11.982], [5.738, 5.893, 12.219], [8.999, 0.207, 12.719], [8.504, 3.742, 12.219], [2.574, 9.999, 14.584], [0.558, 0.857, 10.29], [4.819, 3.806, 10.806], [3.457, 1.497, 5.572], [0.368, 9.683, 21.541], [3.872, 1.909, 21.749], [8.092, 4.701, 13.439], [8.961, 2.998, 19.956], [0.074, 1.256, 18.819], [7.371, 0.436, 23.129], [5.543, 3.121, 19.902], [7.367, 9.682, 21.542], [4.279, 3.277, 17.483], [0.702, 3.7, 17.766], [2.137, 3.18, 19.82], [5.619, 6.843, 23.56], [7.324, 4.375, 19.431], [3.87, 0.435, 23.128], [9.156, 9.732, 15.618], [0.155, 9.753, 19.339], [2.441, 7.237, 18.16], [2.119, 8.274, 22.025], [9.12, 3.027, 22.045], [9.118, 4.401, 23.514], [2.121, 1.586, 23.565], [7.377, 5.983, 14.81], [5.62, 8.273, 22.025], [1.955, 1.767, 18.223], [8.996, 7.295, 18.124], [3.885, 9.676, 19.416], [0.064, 4.9, 16.272], [4.031, 4.525, 19.16], [3.388, 6.11, 15.315], [7.369, 5.693, 23.139], [3.869, 5.694, 23.139], [4.244, 8.236, 18.025], [9.119, 6.842, 23.56], [5.618, 9.648, 23.492], [8.999, 5.467, 19.139], [2.117, 4.401, 23.514], [5.621, 3.025, 22.046], [1.58, 5.28, 15.193], [5.731, 9.137, 19.974], [2.133, 8.391, 19.879], [0.369, 5.692, 23.138], [5.718, 5.515, 19.168], [3.868, 4.433, 21.56], [0.37, 0.436, 23.128], [9.889, 9.041, 17.526], [7.596, 8.534, 15.625], [6.657, 4.325, 15.737], [0.368, 4.434, 21.558], [5.619, 4.401, 23.513], [7.37, 4.435, 21.559], [7.047, 7.66, 17.977], [0.37, 1.911, 21.75], [9.122, 9.646, 23.493], [2.118, 6.842, 23.558], [7.662, 3.116, 17.804], [3.87, 7.157, 21.743], [0.368, 7.156, 21.741], [9.12, 8.272, 22.025], [9.455, 3.423, 15.526], [9.468, 8.072, 19.886], [2.121, 3.025, 22.045], [9.12, 1.585, 23.567], [7.369, 7.156, 21.742], [7.372, 1.911, 21.75], [1.982, 10.263, 18.437], [3.487, 5.713, 17.328], [0.569, 4.748, 19.445], [5.622, 1.586, 23.567], [2.121, 9.648, 23.493], [0.501, 6.352, 17.858], [6.707, 0.969, 19.144], [3.865, 9.682, 21.54], [3.237, 5.766, 11.788], [6.313, 1.842, 15.442], [3.991, 1.116, 18.935], [2.486, 7.858, 16.194], [5.358, 10.025, 16.415], [7.039, 10.104, 19.98], [1.746, 1.563, 16.249], [5.905, 8.24, 16.753], [9.672, 2.651, 12.636], [6.406, 7.456, 11.526], [5.393, 1.743, 19.166], [1.502, 5.886, 12.413], [2.34, 5.718, 19.586], [8.035, 2.553, 16.079], [8.587, 1.505, 18.783], [5.046, 3.35, 15.837], [8.896, 0.802, 14.241], [8.873, 6.134, 16.126], [9.297, 9.186, 13.294], [4.166, 4.366, 14.712], [8.699, 10.403, 19.625], [5.494, 6.889, 15.478]]}, "structure_after_r2SCAN": {"cell_angstrom": [10.5, 10.5, 29.0], "elements": "Si O O O O Si O Si O O O O O O O O Si O O O O Si Si O Si Si Si Si O O O O O O O O O Si O O O Si Si O O O Si O Si Si Si Si O O Si O O O O O O O Si Si O O Si Si O Si O O O O O O O Hf O O O O O O Hf Hf Hf Hf Hf Hf Hf O O Hf Hf Hf Hf Hf Hf Hf Hf Hf Hf O O O O O Hf O O O Hf O O Hf O O O O O O O O O O O O O Hf O O Hf O O O O O Hf O O O O O O O O O O Be O Ti O Ti Be Ti O Ti Ti Ti O O O O O O", "tags": "0000011001100101111111111000100010000001101111100111010010010100111111102211121211121211122221211111122122122111212211122212221222112222111221121111111111111111111111", "positions_angstrom": [[9.438, 1.567, 7.569], [3.667, 6.087, 7.728], [10.252, 8.343, 5.948], [7.912, 2.169, 7.722], [0.241, 3.894, 8.85], [9.385, 7.816, 12.476], [5.666, 9.077, 11.58], [0.986, 3.529, 7.476], [6.335, 0.138, 7.483], [7.197, 2.979, 11.628], [4.307, 1.467, 14.847], [3.45, 8.221, 9.251], [4.907, 9.695, 5.591], [1.3, 2.165, 10.942], [9.073, 8.654, 8.447], [0.897, 4.101, 12.759], [0.859, 2.556, 12.456], [5.239, 1.272, 11.726], [0.936, 5.787, 10.737], [0.752, 9.015, 14.675], [2.67, 7.402, 13.386], [4.591, 5.317, 11.162], [6.145, 10.505, 12.18], [10.422, 6.789, 13.1], [10.275, 5.05, 9.904], [6.342, 1.71, 7.838], [2.511, 9.424, 8.661], [1.383, 8.343, 6.152], [7.304, 7.494, 9.956], [2.467, 2.821, 7.599], [5.47, 8.047, 7.532], [5.261, 2.635, 7.022], [6.081, 10.305, 13.762], [9.355, 0.16, 6.788], [1.267, 4.969, 6.802], [10.402, 2.577, 6.713], [9.43, 6.233, 9.188], [3.481, 10.419, 6.003], [10.253, 1.352, 8.963], [1.764, 10.305, 9.773], [5.014, 6.377, 9.905], [2.72, 5.62, 6.482], [5.687, 0.584, 15.096], [9.204, 4.376, 10.905], [6.028, 1.896, 9.399], [9.134, 0.637, 16.667], [2.73, 0.977, 14.599], [7.583, 8.795, 6.203], [6.082, 9.27, 6.668], [5.857, 2.514, 10.867], [2.249, 8.548, 14.482], [8.872, 7.633, 9.626], [2.229, 6.995, 5.718], [10.271, 0.218, 11.457], [9.071, 9.065, 6.859], [2.196, 9.582, 5.433], [1.795, 1.688, 13.455], [1.453, 8.596, 7.758], [3.56, 4.339, 5.815], [7.843, 7.224, 12.692], [3.37, 10.364, 7.643], [9.651, 8.134, 10.928], [4.518, 7.212, 8.54], [3.714, 2.834, 6.502], [7.693, 0.312, 11.792], [5.616, 5.948, 12.266], [9.103, 0.368, 12.613], [8.563, 3.642, 12.171], [3.051, 9.935, 14.183], [0.62, 0.861, 10.24], [4.899, 3.803, 10.723], [3.457, 1.497, 5.572], [0.832, 9.37, 21.218], [4.336, 1.596, 21.426], [8.25, 4.575, 13.43], [9.442, 2.756, 19.642], [0.553, 0.993, 18.558], [7.834, 0.124, 22.806], [6.01, 2.812, 19.594], [7.83, 9.37, 21.219], [4.415, 3.056, 17.294], [1.183, 3.478, 17.424], [2.559, 2.906, 19.548], [6.082, 6.531, 23.237], [7.772, 4.088, 19.084], [4.334, 0.122, 22.805], [9.502, 9.514, 15.38], [0.623, 9.469, 19.016], [2.831, 6.963, 17.735], [2.583, 7.961, 21.702], [9.583, 2.714, 21.722], [9.581, 4.088, 23.191], [2.584, 1.274, 23.242], [7.71, 6.021, 14.75], [6.083, 7.961, 21.702], [2.445, 1.537, 17.926], [9.402, 7.028, 17.801], [4.316, 9.404, 19.122], [0.52, 4.666, 15.914], [4.453, 4.221, 18.99], [3.789, 6.062, 14.798], [7.832, 5.381, 22.816], [4.332, 5.381, 22.816], [4.633, 8.018, 17.645], [9.582, 6.53, 23.237], [6.081, 9.335, 23.169], [9.432, 5.21, 18.841], [2.581, 4.088, 23.191], [6.084, 2.713, 21.723], [1.882, 5.31, 14.665], [6.186, 8.842, 19.611], [2.598, 8.078, 19.528], [0.832, 5.38, 22.815], [6.136, 5.208, 18.872], [4.331, 4.121, 21.237], [0.834, 0.124, 22.805], [10.352, 8.734, 17.19], [8.119, 8.121, 15.32], [6.771, 4.591, 15.832], [0.832, 4.122, 21.235], [6.082, 4.089, 23.19], [7.833, 4.123, 21.236], [7.436, 7.397, 17.617], [0.833, 1.599, 21.426], [9.586, 9.333, 23.17], [2.582, 6.53, 23.235], [8.137, 2.826, 17.479], [4.333, 6.844, 21.42], [0.832, 6.844, 21.418], [9.583, 7.96, 21.702], [9.895, 3.16, 15.269], [9.929, 7.779, 19.563], [2.585, 2.713, 21.722], [9.584, 1.273, 23.244], [7.832, 6.844, 21.419], [7.835, 1.599, 21.427], [2.458, 10.022, 18.15], [3.867, 5.565, 16.749], [0.993, 4.482, 19.114], [6.086, 1.273, 23.244], [2.584, 9.336, 23.17], [0.924, 6.085, 17.518], [7.196, 0.678, 18.878], [4.328, 9.369, 21.217], [3.179, 5.398, 11.859], [6.612, 1.933, 15.335], [4.478, 0.833, 18.665], [2.779, 7.767, 15.816], [5.871, 10.0, 16.264], [7.504, 9.797, 19.665], [2.04, 1.267, 15.993], [6.202, 8.135, 16.556], [9.635, 2.346, 12.486], [6.404, 7.429, 11.499], [5.882, 1.426, 18.892], [1.486, 5.821, 12.511], [2.794, 5.44, 19.176], [8.547, 2.138, 15.772], [9.075, 1.233, 18.541], [5.363, 3.47, 15.735], [8.937, 0.772, 14.227], [9.332, 5.822, 15.937], [9.284, 9.265, 13.177], [4.5, 4.239, 14.404], [9.185, 10.109, 19.339], [5.758, 6.992, 15.142]]}, "run_times": ["melt and quench of 2 cells with the learned potential PET-MAD, 64 runs (166 atoms): 2,324 to 5,666 s each on 4 vCPUs (AMD EPYC, Intel Xeon).", "r²SCAN relaxation, 128 runs (166 atoms): 115 to 806 s each on 16 vCPUs (AMD EPYC, Intel Xeon).", "HSE06 single point, 4 runs (166 atoms): 637 to 804 s each on 16 vCPUs (AMD EPYC, Intel Xeon)."]}